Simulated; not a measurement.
{"formula": "Mo2P3", "space_group": "C2/m", "property": "Bader charges", "method": {"name": "r²SCAN, with Bader's analysis of the density", "program": "our DFT code", "known_error": "In our tests on over 100 crystals, our DFT code's and VASP's mean charges of an element differed by 0.01 e in the median, and by about 0.3 e at most, in perchlorates, where our DFT code's match a calculation with all the electrons."}, "notes": ["Sites are numbered by element in the order of the structure's list, and are given only where an element's atoms differ by 0.05 e or more.", "A Bader charge is not an oxidation state: in a salt it's usually smaller, and in an alloy it also counts how the atoms share the space.", "Our own script averages the atoms' charges, and gives any maximum of the density on a bond between two like atoms of a non-metal or metalloid to those atoms.", "Electrons between the atoms, as in an electride, count as an atom's unless the density has a maximum there."], "caution": "The crystal's structure or ground state is in some doubt; see the notes after the results.", "values": {"mean_charges_e": {"Mo": 0.87, "P": -0.58}, "charges_of_unlike_sites_e": {"P1": -0.59, "P2": -0.61, "P3": -0.53}, "mean_basin_volumes_Å3": {"Mo": 13.3, "P": 17.0}}, "structure": {"cell": {"a": 12.795, "b": 3.18, "c": 9.301, "beta": 124.77}, "sites": [["Mo", "4i", 0.1439, 0, 0.359], ["Mo", "4i", 0.2492, 0, 0.1319], ["P", "4i", 0.0912, 0, 0.8178], ["P", "4i", 0.3707, 0, 0.4572], ["P", "4i", 0.4022, 0, 0.8785]], "relaxed_in": "r²SCAN", "starting_structure": "a calculated one from the Alexandria database"}, "ground_state": {"method": "r²SCAN", "program": "our DFT code", "energy_above_hull_meV_per_atom": 81, "magnetic_order": "none"}, "notes_on_the_results": {"notes": ["The remaining notes are on the crystal's structure and ground state.", "Another structure of this formula, one from OQMD in space group P-6m2, lies 71 meV per atom below the crystal."]}, "run_times": {"this_property": ["Our DFT code, r²SCAN single point with Bader charges (10 atoms, 640 k-points): 7 s on 16 vCPUs (AMD EPYC)."]}}